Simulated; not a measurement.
{"formula": "LaScMgIn", "space_group": "F-43m", "property": "relaxed structure and formation energy", "method": {"name": "r²SCAN", "program": "dft", "known_error": "On alloys and other crystals with few anions or none in our tests, it missed measured formation enthalpies by 0.05 eV per atom and volumes by 1.5% on average. Its competing phases and elements may have used any of our builds. Put on one zero, their energies agreed within 0.13 meV per atom in nine of ten, but about one magnetic run in fifty ended in another state."}, "notes": ["A learned potential took the relaxation's first steps, and DFT finished it. No distortion of lower symmetry was looked for, except any that an order of spins or orbitals brings, so the crystal may be unstable against one.", "The hull is built from a list of measured and predicted phases of these elements, in the same method. Most of those were relaxed by a learned potential and then loosely by DFT, which in a few left the potential's cell as it was.", "In our tests the cohesive energies of 22 transition metals missed by 0.4 eV per atom on average, and a compound carries its elements' errors in proportion.", "The states at the Fermi level are averaged over about 0.1 eV.", "Our list of phases has no other structure of this formula, so none was compared."], "values": {"formation_energy_eV_per_atom": -0.351, "energy_above_hull_meV_per_atom": 69, "cohesive_energy_eV_per_atom": 3.37, "band_gap_eV": 0.0, "states_at_fermi_level_per_eV_per_atom": 0.76, "unenhanced_sommerfeld_coefficient_mJ_per_K2_per_mol_of_atoms": 1.79, "density_g_per_cm3": 5.03, "volume_Å3_per_atom": 26.64, "magnetic_order": "none", "dimensions_of_bonding": 3, "is_polar": false, "nearest_neighbours_Å": {"La–Mg": 3.26, "Sc–In": 3.26}, "neighbours": {"La": "4 Mg at 3.26 Å, 4 In at 3.26 Å and 6 Sc at 3.76 Å", "Sc": "4 In at 3.26 Å, 4 Mg at 3.26 Å and 6 La at 3.76 Å", "Mg": "4 La at 3.26 Å and 4 Sc at 3.26 Å", "In": "4 Sc at 3.26 Å and 4 La at 3.26 Å"}, "shortest_distances_of_other_pairs_Å": {"Mg–In": 3.76}, "lowest_mixture_of_other_formulas": [{"formula": "LaMgIn", "space_group": "P-62m", "share_of_atoms": 0.45, "formation_energy_eV_per_atom": -0.542, "structure_is_by_analogy": true}, {"formula": "Sc3In", "space_group": "P6_3/mmc", "share_of_atoms": 0.333, "formation_energy_eV_per_atom": -0.382, "structure_is_from": "the Materials Project"}, {"formula": "LaMg2", "space_group": "Fd-3m", "share_of_atoms": 0.15, "formation_energy_eV_per_atom": -0.15, "structure_is_from": "the Materials Project"}, {"formula": "La3In", "space_group": "P6_3/mmc", "share_of_atoms": 0.067, "formation_energy_eV_per_atom": -0.392, "structure_is_by_analogy": true}], "energy_above_that_mixture_meV_per_atom": 69}, "structure": {"cell": {"a": 7.526}, "sites": [["La", "4a", 0, 0, 0], ["Sc", "4b", 0.5, 0.5, 0.5], ["Mg", "4c", 0.25, 0.25, 0.25], ["In", "4d", 0.75, 0.75, 0.75]], "relaxed_in": "r²SCAN", "before_relaxation": {"source": "a calculated one from the Alexandria database", "space_group": "F-43m", "cell": {"a": 7.527}, "sites": [["La", "4a", 0, 0, 0], ["Sc", "4b", 0.5, 0.5, 0.5], ["Mg", "4c", 0.25, 0.25, 0.25], ["In", "4d", 0.75, 0.75, 0.75]]}}, "notes_on_the_results": {"notes": ["The formation energy is relative to double hcp La, hcp Sc (ferromagnetic in r²SCAN, unlike the real metal; the moments lower that metal by about 40 meV per Sc atom), hcp Mg and tetragonal In.", "The La₃In in the mixture lies 6 meV per atom below a measured form, which is in space group Pm-3m (COD 1538828).", "No lower state came from starting with parallel or opposed spins."]}, "run_times": {"relaxation_and_ground_state": ["The learned potential PET-MAD, first guess at the structure, which DFT may not use (4 atoms): 7 s on 4 vCPUs (AMD EPYC).", "r²SCAN single point, 9 runs: from 5 s (4 atoms, 432 k-points, light settings) to 26 s (8 atoms, 256 k-points, spin-polarised, light settings) on 4 vCPUs (AMD EPYC), summing to 97 s.", "r²SCAN relaxation, 2 runs (4 atoms, 3 steps): 8 s (7×7×7 k-mesh) and 19 s (2,000 k-points) on 4 vCPUs (AMD EPYC).", "r²SCAN single point with band energies (4 atoms, 432 k-points, bands at 83 k-points): 9 s on 4 vCPUs (AMD EPYC).", "Together these used 9.3 vCPU-minutes."]}}